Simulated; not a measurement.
{"material": "amorphous Al₀.₆Mg₀.₄O₀.₉₅N₀.₂₄ on 4H-SiC", "family": "amorphous insulators on GaN and silicon carbide", "design": {"channel": "4H-SiC", "host": "Al", "guest": "Mg", "share": 0.4, "nitrogen": 0.2}, "what": "one periodic stack of amorphous Al₀.₆Mg₀.₄O₀.₉₅N₀.₂₄ and 4H-SiC(0001), with two interfaces", "formula": "Al33Mg22C120H24N15O61Si120", "method": "Quenched from the melt with the learned potential PET-MAD, and partly relaxed in r²SCAN with the channel's inner planes held. The barriers use this stack's line-up, HSE06 edges for the channel, and dielectric-dependent PBE0 edges for the vibrating glass. The channel is two mirrored halves, whose backs are capped with hydrogen and face each other across a gap.", "check_against_measurements": {"summary": "Barriers for holes were compared with 18 photoemission values from three groups, mostly of simple oxides on GaN. A change of insulator within one group's values was 0.63 eV off, against 1.03 eV for predicting no change, but among the metal oxides alone it was hardly better than predicting no change. Barriers for electrons failed the same check (1.6 eV off, no better than no change), and oxynitrides, the interface's own dipole and the other properties are unchecked.", "properties": {"barrier for holes": {"bar": "missed, with an error in a change of 0.63 eV, where 0.5 was allowed and predicting no change gives 1.03", "least_change_taken_as_resolved": "0.65 eV"}}, "failed": {"barrier for electrons": "an error in a change of 1.63 eV, against a bar of 0.50 and 1.60 for predicting no change"}}, "known_limit": "Against 12 measured cases on GaN and SiC, ten of this method's conduction edges were within about 0.8 eV, as often high as low. MgO's was about 3 eV too low, and that of an oxide of Al and Ti 1.5 eV too high. So a change in the barrier for electrons between insulators was no better than predicting none.", "caveats": ["By our own rule, a cell is partly crystallised if its cations' strongest Bragg peak is over half a perfect crystal's. Glassy ones have 0.15 to 0.4 of it, and some lie between.", "The hybrid's gaps of these glasses can miss those of real films by about 2 eV either way. Silica's is 9.9 eV against a measured 8.9 (Afanas'ev and Stesmans, 2000), and MgO's barriers on GaN are 2.3 eV for holes and 0.1 for electrons, against a measured 1.2 and 2.8 (Supardan and colleagues, 2019)."], "against_photoemission": "This very pair wasn't compared. In the check's Al₂O₃ on 4H-SiC, the insulator's conduction edge over the channel's valence edge is 0.82 eV below one group's measured value, and the barrier for holes is 0.71 eV above one group's measured value. Nitrogen moves the valence edge, and this design may miss by another amount.", "quench_ps": 13.8, "partly_crystallised": false, "strongest_bragg_peak_of_the_cations": 0.327, "barriers_ev": {"electrons": 0.442, "holes": 1.701}, "r2scan_gap_at_one_k_point_ev": 2.775, "largest_force_left_ev_angstrom": 0.116, "structure_from_learned_potential": {"lattice_angstrom": [[9.228, 5.328, 0.0], [-9.228, 5.328, 0.0], [0.0, 0.0, 44.769]], "sites_fractional": [["Si", 0.9937, 0.5005, 0.614], ["Si", 0.1635, 0.8413, 0.6093], ["Si", 0.9986, 0.0089, 0.6139], ["Si", 0.1613, 0.3385, 0.613], ["Si", 0.3292, 0.671, 0.6108], ["Si", 0.3237, 0.1681, 0.6136], ["Si", 0.497, 0.5044, 0.6108], ["Si", 0.6632, 0.8371, 0.6126], ["Si", 0.4934, 0.0015, 0.6098], ["Si", 0.6536, 0.3343, 0.6127], ["Si", 0.832, 0.6764, 0.6123], ["Si", 0.8227, 0.1708, 0.6143], ["C", 0.1607, 0.6681, 0.5982], ["C", 0.3302, 0.0057, 0.597], ["C", 0.1617, 0.1724, 0.5986], ["C", 0.3287, 0.5042, 0.5982], ["C", 0.4964, 0.8351, 0.5977], ["C", 0.4916, 0.335, 0.5977], ["C", 0.6642, 0.6716, 0.598], ["C", 0.8295, 0.0056, 0.5998], ["C", 0.6604, 0.1701, 0.5979], ["C", 0.828, 0.503, 0.5998], ["C", 0.9968, 0.8414, 0.5978], ["C", 0.9929, 0.3347, 0.5995], ["Si", 0.1652, 0.6661, 0.5557], ["Si", 0.3331, 0.0018, 0.5553], ["Si", 0.1658, 0.1676, 0.5563], ["Si", 0.3323, 0.5002, 0.5558], ["Si", 0.4997, 0.8333, 0.5555], ["Si", 0.4985, 0.3331, 0.5559], ["Si", 0.6665, 0.6675, 0.5558], ["Si", 0.8331, 0.0015, 0.5567], ["Si", 0.6661, 0.1676, 0.5558], ["Si", 0.8324, 0.5003, 0.5566], ["Si", 0.9991, 0.835, 0.5557], ["Si", 0.9983, 0.333, 0.5565], ["C", 0.1667, 0.5, 0.5419], ["C", 0.3333, 0.8333, 0.5419], ["C", 0.1667, 1.0, 0.5419], ["C", 0.3333, 0.3333, 0.5419], ["C", 0.5, 0.6667, 0.5419], ["C", 0.5, 0.1667, 0.5419], ["C", 0.6667, 0.5, 0.5419], ["C", 0.8333, 0.8333, 0.5419], ["C", 0.6667, 1.0, 0.5419], ["C", 0.8333, 0.3333, 0.5419], ["C", 0.0, 0.6667, 0.5419], ["C", 0.0, 0.1667, 0.5419], ["Si", 0.1667, 0.5, 0.4996], ["Si", 0.3333, 0.8333, 0.4996], ["Si", 0.1667, 1.0, 0.4996], ["Si", 0.3333, 0.3333, 0.4996], ["Si", 0.5, 0.6667, 0.4996], ["Si", 0.5, 0.1667, 0.4996], ["Si", 0.6667, 0.5, 0.4996], ["Si", 0.8333, 0.8333, 0.4996], ["Si", 0.6667, 1.0, 0.4996], ["Si", 0.8333, 0.3333, 0.4996], ["Si", 0.0, 0.6667, 0.4996], ["Si", 0.0, 0.1667, 0.4996], ["C", 0.1667, 0.6667, 0.4856], ["C", 0.3333, 0.0, 0.4856], ["C", 0.1667, 0.1667, 0.4856], ["C", 0.3333, 0.5, 0.4856], ["C", 0.5, 0.8333, 0.4856], ["C", 0.5, 0.3333, 0.4856], ["C", 0.6667, 0.6667, 0.4856], ["C", 0.8333, 0.0, 0.4856], ["C", 0.6667, 0.1667, 0.4856], ["C", 0.8333, 0.5, 0.4856], ["C", 0.0, 0.8333, 0.4856], ["C", 0.0, 0.3333, 0.4856], ["Si", 0.1667, 0.6667, 0.4434], ["Si", 0.3333, 0.0, 0.4434], ["Si", 0.1667, 0.1667, 0.4434], ["Si", 0.3333, 0.5, 0.4434], ["Si", 0.5, 0.8333, 0.4434], ["Si", 0.5, 0.3333, 0.4434], ["Si", 0.6667, 0.6667, 0.4434], ["Si", 0.8333, 0.0, 0.4434], ["Si", 0.6667, 0.1667, 0.4434], ["Si", 0.8333, 0.5, 0.4434], ["Si", 0.0, 0.8333, 0.4434], ["Si", 0.0, 0.3333, 0.4434], ["C", 1.0, 0.5, 0.4295], ["C", 0.1667, 0.8333, 0.4295], ["C", 0.0, 0.0, 0.4295], ["C", 0.1667, 0.3333, 0.4295], ["C", 0.3333, 0.6667, 0.4295], ["C", 0.3333, 0.1667, 0.4295], ["C", 0.5, 0.5, 0.4295], ["C", 0.6667, 0.8333, 0.4295], ["C", 0.5, 1.0, 0.4295], ["C", 0.6667, 0.3333, 0.4295], ["C", 0.8333, 0.6667, 0.4295], ["C", 0.8333, 0.1667, 0.4295], ["Si", 1.0, 0.5, 0.3872], ["Si", 0.1667, 0.8333, 0.3872], ["Si", 0.0, 0.0, 0.3872], ["Si", 0.1667, 0.3333, 0.3872], ["Si", 0.3333, 0.6667, 0.3872], ["Si", 0.3333, 0.1667, 0.3872], ["Si", 0.5, 0.5, 0.3872], ["Si", 0.6667, 0.8333, 0.3872], ["Si", 0.5, 1.0, 0.3872], ["Si", 0.6667, 0.3333, 0.3872], ["Si", 0.8333, 0.6667, 0.3872], ["Si", 0.8333, 0.1667, 0.3872], ["C", 0.1667, 0.6667, 0.3731], ["C", 0.3333, 0.0, 0.3731], ["C", 0.1667, 0.1667, 0.3731], ["C", 0.3333, 0.5, 0.3731], ["C", 0.5, 0.8333, 0.3731], ["C", 0.5, 0.3333, 0.3731], ["C", 0.6667, 0.6667, 0.3731], ["C", 0.8333, 0.0, 0.3731], ["C", 0.6667, 0.1667, 0.3731], ["C", 0.8333, 0.5, 0.3731], ["C", 0.0, 0.8333, 0.3731], ["C", 0.0, 0.3333, 0.3731], ["H", 0.1667, 0.6667, 0.3492], ["H", 0.3333, 0.0, 0.3492], ["H", 0.1667, 0.1667, 0.3492], ["H", 0.3333, 0.5, 0.3492], ["H", 0.5, 0.8333, 0.3492], ["H", 0.5, 0.3333, 0.3492], ["H", 0.6667, 0.6667, 0.3492], ["H", 0.8333, 0.0, 0.3492], ["H", 0.6667, 0.1667, 0.3492], ["H", 0.8333, 0.5, 0.3492], ["H", 0.0, 0.8333, 0.3492], ["H", 0.0, 0.3333, 0.3492], ["Si", 0.0056, 0.5008, 0.0014], ["Si", 0.1751, 0.8335, 0.0005], ["Si", 0.0042, 0.0006, 0.9997], ["Si", 0.1689, 0.3315, 0.0005], ["Si", 0.3372, 0.666, 0.9999], ["Si", 0.3345, 0.1653, 0.0017], ["Si", 0.5028, 0.4972, 0.9997], ["Si", 0.6664, 0.8346, 0.9972], ["Si", 0.5052, 0.0045, 0.0001], ["Si", 0.6686, 0.3316, 0.001], ["Si", 0.8379, 0.6702, 0.9992], ["Si", 0.8346, 0.165, 0.9989], ["C", 0.1713, 0.6652, 0.0148], ["C", 0.3383, 0.0019, 0.0149], ["C", 0.1689, 0.1669, 0.0147], ["C", 0.3368, 0.4992, 0.0134], ["C", 0.5017, 0.8344, 0.013], ["C", 0.5027, 0.3329, 0.0144], ["C", 0.6683, 0.6674, 0.0124], ["C", 0.8339, 0.9978, 0.0133], ["C", 0.6707, 0.1678, 0.0144], ["C", 0.836, 0.5014, 0.0133], ["C", 0.004, 0.8332, 0.0138], ["C", 0.0022, 0.332, 0.0139], ["Si", 0.1677, 0.6665, 0.0566], ["Si", 0.3342, 0.0003, 0.0566], ["Si", 0.1666, 0.1665, 0.0566], ["Si", 0.3339, 0.4999, 0.0562], ["Si", 0.5005, 0.8337, 0.0558], ["Si", 0.5004, 0.3334, 0.0566], ["Si", 0.6672, 0.6675, 0.0556], ["Si", 0.833, 0.9993, 0.0556], ["Si", 0.6674, 0.1666, 0.0564], ["Si", 0.8338, 0.5006, 0.0562], ["Si", 0.0003, 0.8333, 0.056], ["Si", 0.0002, 0.3326, 0.0563], ["C", 0.1667, 0.5, 0.0702], ["C", 0.3333, 0.8333, 0.0702], ["C", 0.1667, 1.0, 0.0702], ["C", 0.3333, 0.3333, 0.0702], ["C", 0.5, 0.6667, 0.0702], ["C", 0.5, 0.1667, 0.0702], ["C", 0.6667, 0.5, 0.0702], ["C", 0.8333, 0.8333, 0.0702], ["C", 0.6667, 1.0, 0.0702], ["C", 0.8333, 0.3333, 0.0702], ["C", 0.0, 0.6667, 0.0702], ["C", 0.0, 0.1667, 0.0702], ["Si", 0.1667, 0.5, 0.1125], ["Si", 0.3333, 0.8333, 0.1125], ["Si", 0.1667, 1.0, 0.1125], ["Si", 0.3333, 0.3333, 0.1125], ["Si", 0.5, 0.6667, 0.1125], ["Si", 0.5, 0.1667, 0.1125], ["Si", 0.6667, 0.5, 0.1125], ["Si", 0.8333, 0.8333, 0.1125], ["Si", 0.6667, 1.0, 0.1125], ["Si", 0.8333, 0.3333, 0.1125], ["Si", 0.0, 0.6667, 0.1125], ["Si", 0.0, 0.1667, 0.1125], ["C", 0.1667, 0.6667, 0.1266], ["C", 0.3333, 0.0, 0.1266], ["C", 0.1667, 0.1667, 0.1266], ["C", 0.3333, 0.5, 0.1266], ["C", 0.5, 0.8333, 0.1266], ["C", 0.5, 0.3333, 0.1266], ["C", 0.6667, 0.6667, 0.1266], ["C", 0.8333, 0.0, 0.1266], ["C", 0.6667, 0.1667, 0.1266], ["C", 0.8333, 0.5, 0.1266], ["C", 0.0, 0.8333, 0.1266], ["C", 0.0, 0.3333, 0.1266], ["Si", 0.1667, 0.6667, 0.1687], ["Si", 0.3333, 0.0, 0.1687], ["Si", 0.1667, 0.1667, 0.1687], ["Si", 0.3333, 0.5, 0.1687], ["Si", 0.5, 0.8333, 0.1687], ["Si", 0.5, 0.3333, 0.1687], ["Si", 0.6667, 0.6667, 0.1687], ["Si", 0.8333, 0.0, 0.1687], ["Si", 0.6667, 0.1667, 0.1687], ["Si", 0.8333, 0.5, 0.1687], ["Si", 0.0, 0.8333, 0.1687], ["Si", 0.0, 0.3333, 0.1687], ["C", 1.0, 0.5, 0.1827], ["C", 0.1667, 0.8333, 0.1827], ["C", 0.0, 0.0, 0.1827], ["C", 0.1667, 0.3333, 0.1827], ["C", 0.3333, 0.6667, 0.1827], ["C", 0.3333, 0.1667, 0.1827], ["C", 0.5, 0.5, 0.1827], ["C", 0.6667, 0.8333, 0.1827], ["C", 0.5, 1.0, 0.1827], ["C", 0.6667, 0.3333, 0.1827], ["C", 0.8333, 0.6667, 0.1827], ["C", 0.8333, 0.1667, 0.1827], ["Si", 1.0, 0.5, 0.225], ["Si", 0.1667, 0.8333, 0.225], ["Si", 0.0, 0.0, 0.225], ["Si", 0.1667, 0.3333, 0.225], ["Si", 0.3333, 0.6667, 0.225], ["Si", 0.3333, 0.1667, 0.225], ["Si", 0.5, 0.5, 0.225], ["Si", 0.6667, 0.8333, 0.225], ["Si", 0.5, 1.0, 0.225], ["Si", 0.6667, 0.3333, 0.225], ["Si", 0.8333, 0.6667, 0.225], ["Si", 0.8333, 0.1667, 0.225], ["C", 0.1667, 0.6667, 0.2391], ["C", 0.3333, 0.0, 0.2391], ["C", 0.1667, 0.1667, 0.2391], ["C", 0.3333, 0.5, 0.2391], ["C", 0.5, 0.8333, 0.2391], ["C", 0.5, 0.3333, 0.2391], ["C", 0.6667, 0.6667, 0.2391], ["C", 0.8333, 0.0, 0.2391], ["C", 0.6667, 0.1667, 0.2391], ["C", 0.8333, 0.5, 0.2391], ["C", 0.0, 0.8333, 0.2391], ["C", 0.0, 0.3333, 0.2391], ["H", 0.1667, 0.6667, 0.263], ["H", 0.3333, 0.0, 0.263], ["H", 0.1667, 0.1667, 0.263], ["H", 0.3333, 0.5, 0.263], ["H", 0.5, 0.8333, 0.263], ["H", 0.5, 0.3333, 0.263], ["H", 0.6667, 0.6667, 0.263], ["H", 0.8333, 0.0, 0.263], ["H", 0.6667, 0.1667, 0.263], ["H", 0.8333, 0.5, 0.263], ["H", 0.0, 0.8333, 0.263], ["H", 0.0, 0.3333, 0.263], ["N", 0.0025, 0.5097, 0.6537], ["Mg", 0.3532, 0.3552, 0.829], ["Mg", 0.9946, 0.4785, 0.8908], ["Al", 0.0937, 0.3361, 0.7841], ["Mg", 0.5612, 0.9871, 0.8686], ["O", 0.7657, 0.8072, 0.7131], ["O", 0.8128, 0.0745, 0.8037], ["O", 0.9746, 0.396, 0.7961], ["Al", 0.6828, 0.4584, 0.8778], ["O", 0.1906, 0.5101, 0.7018], ["O", 0.3388, 0.3038, 0.9192], ["O", 0.9586, 0.6809, 0.8091], ["Al", 0.2175, 0.8459, 0.8931], ["O", 0.0228, 0.1964, 0.9182], ["Mg", 0.5995, 0.5559, 0.7945], ["O", 0.3353, 0.1683, 0.9645], ["O", 0.1429, 0.028, 0.7068], ["Mg", 0.0704, 0.6037, 0.7882], ["Mg", 0.3403, 0.5064, 0.6733], ["O", 0.9553, 0.9826, 0.8434], ["O", 0.6271, 0.1414, 0.8346], ["O", 0.8581, 0.9368, 0.9057], ["O", 0.1674, 0.3265, 0.963], ["O", 0.4963, 0.1689, 0.9209], ["Mg", 0.5738, 0.6866, 0.8642], ["Al", 0.5066, 0.2081, 0.8337], ["N", 0.8958, 0.6403, 0.7475], ["Al", 0.629, 0.164, 0.6651], ["O", 0.0151, 0.5032, 0.9643], ["O", 0.522, 0.0948, 0.6981], ["O", 0.3194, 0.2075, 0.7551], ["Al", 0.7931, 0.9208, 0.822], ["O", 0.4527, 0.5748, 0.8251], ["N", 0.8333, 0.1647, 0.9605], ["O", 0.6602, 0.8374, 0.6493], ["Mg", 0.3255, 0.4823, 0.9303], ["O", 0.4954, 0.9978, 0.6469], ["O", 0.4534, 0.7603, 0.7104], ["Al", 0.8122, 0.4486, 0.7306], ["Al", 0.1536, 0.165, 0.6775], ["N", 0.1988, 0.0043, 0.9113], ["Al", 0.3555, 0.8484, 0.7744], ["N", 0.0602, 0.2215, 0.7508], ["O", 0.0503, 0.6793, 0.9132], ["Al", 0.5048, 0.327, 0.941], ["O", 0.4992, 0.7994, 0.7771], ["Mg", 0.8092, 0.5108, 0.6655], ["N", 0.6301, 0.3261, 0.6515], ["Al", 0.0029, 0.3332, 0.941], ["O", 0.4901, 0.499, 0.6475], ["Al", 0.7396, 0.6449, 0.7278], ["Mg", 0.6588, 0.6537, 0.9369], ["O", 0.5031, 0.4822, 0.9624], ["Al", 0.2698, 0.6859, 0.7183], ["O", 0.2587, 0.5054, 0.7733], ["Al", 0.5909, 0.1215, 0.7354], ["O", 0.1739, 0.8435, 0.6456], ["O", 0.1558, 0.2833, 0.8149], ["Mg", 0.026, 0.9468, 0.8808], ["Al", 0.9076, 0.657, 0.8464], ["O", 0.8412, 0.6717, 0.9614], ["O", 0.3274, 0.0598, 0.8171], ["Al", 0.0681, 0.1727, 0.8446], ["O", 0.2249, 0.1961, 0.8635], ["Al", 0.9185, 0.7674, 0.7802], ["Mg", 0.8435, 0.2525, 0.8257], ["Al", 0.1614, 0.6873, 0.6614], ["O", 0.1489, 0.4948, 0.919], ["Al", 0.025, 0.3738, 0.6793], ["O", 0.3411, 0.6585, 0.9622], ["O", 0.2024, 0.7782, 0.696], ["Al", 0.9104, 0.1927, 0.7263], ["Al", 0.3707, 0.645, 0.8004], ["O", 0.5118, 0.298, 0.8682], ["Al", 0.8687, 0.1049, 0.8927], ["O", 0.8512, 0.3437, 0.9196], ["O", 0.2093, 0.7328, 0.7509], ["N", 0.6623, 0.8369, 0.958], ["O", 0.6439, 0.8773, 0.847], ["Mg", 0.6115, 0.0132, 0.7983], ["Al", 0.4621, 0.3366, 0.667], ["N", 0.3547, 0.3504, 0.6987], ["O", 0.7212, 0.5045, 0.7032], ["Mg", 0.5066, 0.8447, 0.6709], ["Mg", 0.2504, 0.398, 0.7327], ["O", 0.7244, 0.0646, 0.7336], ["Al", 0.1345, 0.0961, 0.7451], ["O", 0.5828, 0.5647, 0.7503], ["O", 0.3596, 0.9498, 0.8655], ["N", 0.4707, 0.0396, 0.7679], ["O", 0.7717, 0.7764, 0.7972], ["O", 0.6614, 0.4779, 0.9164], ["O", 0.9448, 0.223, 0.8615], ["Mg", 0.6216, 0.8334, 0.7381], ["Al", 0.1642, 0.1613, 0.9396], ["Mg", 0.0323, 0.84, 0.943], ["O", 0.6485, 0.3046, 0.7437], ["O", 0.0857, 0.8044, 0.8597], ["N", 0.0107, 0.0067, 0.9615], ["O", 0.1607, 0.351, 0.65], ["Al", 0.3418, 0.181, 0.8911], ["O", 0.0623, 0.9269, 0.764], ["Al", 0.4898, 0.7915, 0.9342], ["O", 0.0025, 0.0168, 0.6508], ["Mg", 0.8296, 0.851, 0.6714], ["Mg", 0.4966, 0.3635, 0.7327], ["N", 0.511, 0.3342, 0.8056], ["Mg", 0.2956, 0.9983, 0.6787], ["Al", 0.4074, 0.1646, 0.7825], ["O", 0.7326, 0.6306, 0.86], ["O", 0.5046, 0.6595, 0.9099], ["O", 0.3244, 0.6789, 0.6492], ["N", 0.1964, 0.8328, 0.9634], ["Al", 0.8444, 0.9961, 0.9451], ["O", 0.6623, 0.3291, 0.9634], ["O", 0.6915, 0.0651, 0.9046], ["Al", 0.6833, 0.1771, 0.9356], ["O", 0.8542, 0.4819, 0.8627], ["O", 0.5158, 0.0225, 0.9631], ["Al", 0.2524, 0.8825, 0.8332], ["O", 0.7985, 0.1824, 0.651], ["Mg", 0.0891, 0.817, 0.7296], ["Al", 0.1863, 0.6716, 0.9397], ["N", 0.2724, 0.7506, 0.8102], ["Mg", 0.8401, 0.5026, 0.941], ["N", 0.3515, 0.83, 0.918], ["O", 0.8986, 0.3568, 0.7125], ["N", 0.3097, 0.1655, 0.6518], ["O", 0.8367, 0.6901, 0.6487], ["Al", 0.3523, 0.9904, 0.9406], ["O", 0.0087, 0.2045, 0.6924]]}, "structure_after_r2scan": {"lattice_angstrom": [[9.228, 5.328, 0.0], [-9.228, 5.328, 0.0], [0.0, 0.0, 44.769]], "sites_fractional": [["Si", 0.9947, 0.4971, 0.614], ["Si", 0.1636, 0.8371, 0.6096], ["Si", 0.999, 0.0049, 0.6136], ["Si", 0.1621, 0.3354, 0.6127], ["Si", 0.3309, 0.6683, 0.6108], ["Si", 0.3236, 0.1639, 0.6133], ["Si", 0.4973, 0.5011, 0.6108], ["Si", 0.664, 0.8346, 0.6128], ["Si", 0.4939, 0.9984, 0.6096], ["Si", 0.6535, 0.3303, 0.6126], ["Si", 0.8317, 0.6726, 0.6124], ["Si", 0.8242, 0.1678, 0.6138], ["C", 0.1617, 0.6654, 0.5982], ["C", 0.33, 0.0019, 0.597], ["C", 0.162, 0.1694, 0.5984], ["C", 0.3296, 0.5015, 0.5981], ["C", 0.4973, 0.8328, 0.5976], ["C", 0.4919, 0.332, 0.5975], ["C", 0.6643, 0.6689, 0.598], ["C", 0.8302, 0.0027, 0.5996], ["C", 0.6611, 0.1672, 0.5976], ["C", 0.8283, 0.4998, 0.5999], ["C", 0.9972, 0.8376, 0.5978], ["C", 0.994, 0.3321, 0.5992], ["Si", 0.1654, 0.6657, 0.5558], ["Si", 0.333, 0.0011, 0.5554], ["Si", 0.1658, 0.1671, 0.5563], ["Si", 0.3325, 0.4999, 0.5558], ["Si", 0.4998, 0.8329, 0.5555], ["Si", 0.4984, 0.3326, 0.5559], ["Si", 0.6666, 0.6672, 0.556], ["Si", 0.8331, 0.0008, 0.5567], ["Si", 0.6661, 0.1671, 0.5558], ["Si", 0.8324, 0.4998, 0.5567], ["Si", 0.9992, 0.8344, 0.5559], ["Si", 0.9985, 0.3326, 0.5565], ["C", 0.1667, 0.5, 0.5419], ["C", 0.3333, 0.8333, 0.5419], ["C", 0.1667, 1.0, 0.5419], ["C", 0.3333, 0.3333, 0.5419], ["C", 0.5, 0.6667, 0.5419], ["C", 0.5, 0.1667, 0.5419], ["C", 0.6667, 0.5, 0.5419], ["C", 0.8333, 0.8333, 0.5419], ["C", 0.6667, 1.0, 0.5419], ["C", 0.8333, 0.3333, 0.5419], ["C", 0.0, 0.6667, 0.5419], ["C", 0.0, 0.1667, 0.5419], ["Si", 0.1667, 0.5, 0.4996], ["Si", 0.3333, 0.8333, 0.4996], ["Si", 0.1667, 1.0, 0.4996], ["Si", 0.3333, 0.3333, 0.4996], ["Si", 0.5, 0.6667, 0.4996], ["Si", 0.5, 0.1667, 0.4996], ["Si", 0.6667, 0.5, 0.4996], ["Si", 0.8333, 0.8333, 0.4996], ["Si", 0.6667, 1.0, 0.4996], ["Si", 0.8333, 0.3333, 0.4996], ["Si", 0.0, 0.6667, 0.4996], ["Si", 0.0, 0.1667, 0.4996], ["C", 0.1667, 0.6667, 0.4856], ["C", 0.3333, 0.0, 0.4856], ["C", 0.1667, 0.1667, 0.4856], ["C", 0.3333, 0.5, 0.4856], ["C", 0.5, 0.8333, 0.4856], ["C", 0.5, 0.3333, 0.4856], ["C", 0.6667, 0.6667, 0.4856], ["C", 0.8333, 0.0, 0.4856], ["C", 0.6667, 0.1667, 0.4856], ["C", 0.8333, 0.5, 0.4856], ["C", 0.0, 0.8333, 0.4856], ["C", 0.0, 0.3333, 0.4856], ["Si", 0.1667, 0.6667, 0.4434], ["Si", 0.3333, 0.0, 0.4434], ["Si", 0.1667, 0.1667, 0.4434], ["Si", 0.3333, 0.5, 0.4434], ["Si", 0.5, 0.8333, 0.4434], ["Si", 0.5, 0.3333, 0.4434], ["Si", 0.6667, 0.6667, 0.4434], ["Si", 0.8333, 0.0, 0.4434], ["Si", 0.6667, 0.1667, 0.4434], ["Si", 0.8333, 0.5, 0.4434], ["Si", 0.0, 0.8333, 0.4434], ["Si", 0.0, 0.3333, 0.4434], ["C", 1.0, 0.5, 0.4295], ["C", 0.1667, 0.8333, 0.4295], ["C", 0.0, 0.0, 0.4295], ["C", 0.1667, 0.3333, 0.4295], ["C", 0.3333, 0.6667, 0.4295], ["C", 0.3333, 0.1667, 0.4295], ["C", 0.5, 0.5, 0.4295], ["C", 0.6667, 0.8333, 0.4295], ["C", 0.5, 1.0, 0.4295], ["C", 0.6667, 0.3333, 0.4295], ["C", 0.8333, 0.6667, 0.4295], ["C", 0.8333, 0.1667, 0.4295], ["Si", 1.0, 0.5, 0.3872], ["Si", 0.1667, 0.8333, 0.3872], ["Si", 0.0, 0.0, 0.3872], ["Si", 0.1667, 0.3333, 0.3872], ["Si", 0.3333, 0.6667, 0.3872], ["Si", 0.3333, 0.1667, 0.3872], ["Si", 0.5, 0.5, 0.3872], ["Si", 0.6667, 0.8333, 0.3872], ["Si", 0.5, 1.0, 0.3872], ["Si", 0.6667, 0.3333, 0.3872], ["Si", 0.8333, 0.6667, 0.3872], ["Si", 0.8333, 0.1667, 0.3872], ["C", 0.1667, 0.6667, 0.3731], ["C", 0.3333, 0.0, 0.3731], ["C", 0.1667, 0.1667, 0.3731], ["C", 0.3333, 0.5, 0.3731], ["C", 0.5, 0.8333, 0.3731], ["C", 0.5, 0.3333, 0.3731], ["C", 0.6667, 0.6667, 0.3731], ["C", 0.8333, 0.0, 0.3731], ["C", 0.6667, 0.1667, 0.3731], ["C", 0.8333, 0.5, 0.3731], ["C", 0.0, 0.8333, 0.3731], ["C", 0.0, 0.3333, 0.3731], ["H", 0.1667, 0.6667, 0.3492], ["H", 0.3333, 0.0, 0.3492], ["H", 0.1667, 0.1667, 0.3492], ["H", 0.3333, 0.5, 0.3492], ["H", 0.5, 0.8333, 0.3492], ["H", 0.5, 0.3333, 0.3492], ["H", 0.6667, 0.6667, 0.3492], ["H", 0.8333, 0.0, 0.3492], ["H", 0.6667, 0.1667, 0.3492], ["H", 0.8333, 0.5, 0.3492], ["H", 0.0, 0.8333, 0.3492], ["H", 0.0, 0.3333, 0.3492], ["Si", 0.0069, 0.4996, 0.0015], ["Si", 0.1765, 0.8322, 0.0002], ["Si", 0.0063, 0.9993, 0.9995], ["Si", 0.1704, 0.3307, 0.0008], ["Si", 0.3386, 0.6643, 0.0001], ["Si", 0.3361, 0.1644, 0.0016], ["Si", 0.5038, 0.4954, 0.9996], ["Si", 0.6678, 0.8327, 0.9971], ["Si", 0.5063, 0.0031, 0.0002], ["Si", 0.6697, 0.3307, 0.0012], ["Si", 0.8394, 0.6688, 0.9991], ["Si", 0.8357, 0.1636, 0.9988], ["C", 0.1724, 0.6639, 0.0148], ["C", 0.3393, 0.001, 0.0149], ["C", 0.1705, 0.166, 0.0147], ["C", 0.3381, 0.4979, 0.0136], ["C", 0.5031, 0.8332, 0.013], ["C", 0.5037, 0.3318, 0.0145], ["C", 0.6695, 0.6658, 0.0123], ["C", 0.8356, 0.9968, 0.0132], ["C", 0.6719, 0.1667, 0.0145], ["C", 0.8375, 0.5003, 0.0133], ["C", 0.0053, 0.832, 0.0138], ["C", 0.0032, 0.3309, 0.014], ["Si", 0.1678, 0.6663, 0.0565], ["Si", 0.3343, 0.0002, 0.0565], ["Si", 0.1668, 0.1662, 0.0565], ["Si", 0.3341, 0.4996, 0.0561], ["Si", 0.5007, 0.8335, 0.0557], ["Si", 0.5005, 0.3331, 0.0565], ["Si", 0.6673, 0.6671, 0.0554], ["Si", 0.8332, 0.9989, 0.0555], ["Si", 0.6675, 0.1664, 0.0563], ["Si", 0.834, 0.5004, 0.0561], ["Si", 0.0005, 0.833, 0.0559], ["Si", 0.0003, 0.3324, 0.0562], ["C", 0.1667, 0.5, 0.0702], ["C", 0.3333, 0.8333, 0.0702], ["C", 0.1667, 1.0, 0.0702], ["C", 0.3333, 0.3333, 0.0702], ["C", 0.5, 0.6667, 0.0702], ["C", 0.5, 0.1667, 0.0702], ["C", 0.6667, 0.5, 0.0702], ["C", 0.8333, 0.8333, 0.0702], ["C", 0.6667, 1.0, 0.0702], ["C", 0.8333, 0.3333, 0.0702], ["C", 0.0, 0.6667, 0.0702], ["C", 0.0, 0.1667, 0.0702], ["Si", 0.1667, 0.5, 0.1125], ["Si", 0.3333, 0.8333, 0.1125], ["Si", 0.1667, 1.0, 0.1125], ["Si", 0.3333, 0.3333, 0.1125], ["Si", 0.5, 0.6667, 0.1125], ["Si", 0.5, 0.1667, 0.1125], ["Si", 0.6667, 0.5, 0.1125], ["Si", 0.8333, 0.8333, 0.1125], ["Si", 0.6667, 1.0, 0.1125], ["Si", 0.8333, 0.3333, 0.1125], ["Si", 0.0, 0.6667, 0.1125], ["Si", 0.0, 0.1667, 0.1125], ["C", 0.1667, 0.6667, 0.1266], ["C", 0.3333, 0.0, 0.1266], ["C", 0.1667, 0.1667, 0.1266], ["C", 0.3333, 0.5, 0.1266], ["C", 0.5, 0.8333, 0.1266], ["C", 0.5, 0.3333, 0.1266], ["C", 0.6667, 0.6667, 0.1266], ["C", 0.8333, 0.0, 0.1266], ["C", 0.6667, 0.1667, 0.1266], ["C", 0.8333, 0.5, 0.1266], ["C", 0.0, 0.8333, 0.1266], ["C", 0.0, 0.3333, 0.1266], ["Si", 0.1667, 0.6667, 0.1687], ["Si", 0.3333, 0.0, 0.1687], ["Si", 0.1667, 0.1667, 0.1687], ["Si", 0.3333, 0.5, 0.1687], ["Si", 0.5, 0.8333, 0.1687], ["Si", 0.5, 0.3333, 0.1687], ["Si", 0.6667, 0.6667, 0.1687], ["Si", 0.8333, 0.0, 0.1687], ["Si", 0.6667, 0.1667, 0.1687], ["Si", 0.8333, 0.5, 0.1687], ["Si", 0.0, 0.8333, 0.1687], ["Si", 0.0, 0.3333, 0.1687], ["C", 1.0, 0.5, 0.1827], ["C", 0.1667, 0.8333, 0.1827], ["C", 0.0, 0.0, 0.1827], ["C", 0.1667, 0.3333, 0.1827], ["C", 0.3333, 0.6667, 0.1827], ["C", 0.3333, 0.1667, 0.1827], ["C", 0.5, 0.5, 0.1827], ["C", 0.6667, 0.8333, 0.1827], ["C", 0.5, 1.0, 0.1827], ["C", 0.6667, 0.3333, 0.1827], ["C", 0.8333, 0.6667, 0.1827], ["C", 0.8333, 0.1667, 0.1827], ["Si", 1.0, 0.5, 0.225], ["Si", 0.1667, 0.8333, 0.225], ["Si", 0.0, 0.0, 0.225], ["Si", 0.1667, 0.3333, 0.225], ["Si", 0.3333, 0.6667, 0.225], ["Si", 0.3333, 0.1667, 0.225], ["Si", 0.5, 0.5, 0.225], ["Si", 0.6667, 0.8333, 0.225], ["Si", 0.5, 1.0, 0.225], ["Si", 0.6667, 0.3333, 0.225], ["Si", 0.8333, 0.6667, 0.225], ["Si", 0.8333, 0.1667, 0.225], ["C", 0.1667, 0.6667, 0.2391], ["C", 0.3333, 0.0, 0.2391], ["C", 0.1667, 0.1667, 0.2391], ["C", 0.3333, 0.5, 0.2391], ["C", 0.5, 0.8333, 0.2391], ["C", 0.5, 0.3333, 0.2391], ["C", 0.6667, 0.6667, 0.2391], ["C", 0.8333, 0.0, 0.2391], ["C", 0.6667, 0.1667, 0.2391], ["C", 0.8333, 0.5, 0.2391], ["C", 0.0, 0.8333, 0.2391], ["C", 0.0, 0.3333, 0.2391], ["H", 0.1667, 0.6667, 0.263], ["H", 0.3333, 0.0, 0.263], ["H", 0.1667, 0.1667, 0.263], ["H", 0.3333, 0.5, 0.263], ["H", 0.5, 0.8333, 0.263], ["H", 0.5, 0.3333, 0.263], ["H", 0.6667, 0.6667, 0.263], ["H", 0.8333, 0.0, 0.263], ["H", 0.6667, 0.1667, 0.263], ["H", 0.8333, 0.5, 0.263], ["H", 0.0, 0.8333, 0.263], ["H", 0.0, 0.3333, 0.263], ["N", 0.0043, 0.5034, 0.6536], ["Mg", 0.3573, 0.338, 0.8275], ["Mg", 0.0, 0.4817, 0.8917], ["Al", 0.0996, 0.3203, 0.7831], ["Mg", 0.5726, 0.9761, 0.8678], ["O", 0.7698, 0.7905, 0.7129], ["O", 0.8172, 0.057, 0.8029], ["O", 0.9802, 0.3795, 0.7949], ["Al", 0.6865, 0.4489, 0.8777], ["O", 0.1943, 0.5004, 0.7015], ["O", 0.3407, 0.2997, 0.919], ["O", 0.9642, 0.6656, 0.8088], ["Al", 0.2278, 0.8385, 0.8924], ["O", 0.0268, 0.1959, 0.9184], ["Mg", 0.6052, 0.5373, 0.7938], ["O", 0.3374, 0.1689, 0.9644], ["O", 0.1476, 0.0175, 0.7058], ["Mg", 0.0755, 0.5876, 0.7877], ["Mg", 0.3448, 0.5012, 0.6734], ["O", 0.9605, 0.963, 0.8419], ["O", 0.6349, 0.1293, 0.8347], ["O", 0.8708, 0.9333, 0.9057], ["O", 0.1692, 0.3248, 0.9633], ["O", 0.5039, 0.1662, 0.9214], ["Mg", 0.5761, 0.6722, 0.863], ["Al", 0.5142, 0.1957, 0.8336], ["N", 0.8997, 0.6236, 0.7472], ["Al", 0.6339, 0.1592, 0.665], ["O", 0.0169, 0.5003, 0.9644], ["O", 0.5323, 0.0805, 0.698], ["O", 0.3272, 0.1868, 0.7543], ["Al", 0.7984, 0.9031, 0.8209], ["O", 0.4555, 0.5568, 0.8249], ["N", 0.836, 0.1622, 0.9604], ["O", 0.6622, 0.8356, 0.6494], ["Mg", 0.3298, 0.4803, 0.9308], ["O", 0.497, 0.9951, 0.6465], ["O", 0.4585, 0.7481, 0.71], ["Al", 0.8169, 0.433, 0.7304], ["Al", 0.1555, 0.1544, 0.6769], ["N", 0.2112, 0.9964, 0.9103], ["Al", 0.3618, 0.8308, 0.774], ["N", 0.0689, 0.2081, 0.7497], ["O", 0.054, 0.6761, 0.9134], ["Al", 0.5076, 0.323, 0.9411], ["O", 0.5046, 0.7808, 0.7767], ["Mg", 0.8107, 0.5038, 0.6651], ["N", 0.63, 0.319, 0.6512], ["Al", 0.0045, 0.3309, 0.9409], ["O", 0.4909, 0.4928, 0.6473], ["Al", 0.7431, 0.6285, 0.7276], ["Mg", 0.6623, 0.6496, 0.9368], ["O", 0.504, 0.4796, 0.9623], ["Al", 0.2755, 0.6753, 0.7179], ["O", 0.2648, 0.4889, 0.7729], ["Al", 0.5996, 0.1056, 0.7356], ["O", 0.1734, 0.8356, 0.6459], ["O", 0.1607, 0.2654, 0.8136], ["Mg", 0.041, 0.9428, 0.8796], ["Al", 0.9124, 0.6474, 0.846], ["O", 0.8436, 0.6694, 0.9614], ["O", 0.3365, 0.044, 0.8173], ["Al", 0.07, 0.1536, 0.8427], ["O", 0.2231, 0.1783, 0.8633], ["Al", 0.9246, 0.7516, 0.7795], ["Mg", 0.8488, 0.2359, 0.8244], ["Al", 0.1641, 0.6801, 0.6613], ["O", 0.1523, 0.4922, 0.9195], ["Al", 0.0282, 0.364, 0.6785], ["O", 0.3431, 0.6539, 0.9626], ["O", 0.2103, 0.7709, 0.6959], ["Al", 0.9179, 0.1797, 0.7256], ["Al", 0.3759, 0.6277, 0.7999], ["O", 0.5146, 0.2862, 0.8681], ["Al", 0.8782, 0.0988, 0.8925], ["O", 0.8528, 0.341, 0.9195], ["O", 0.2142, 0.7185, 0.7505], ["N", 0.6653, 0.8341, 0.9579], ["O", 0.6475, 0.862, 0.8454], ["Mg", 0.6144, 0.9927, 0.7991], ["Al", 0.4642, 0.3299, 0.6665], ["N", 0.3597, 0.3416, 0.6984], ["O", 0.7241, 0.4875, 0.7032], ["Mg", 0.5099, 0.845, 0.6716], ["Mg", 0.258, 0.3877, 0.7324], ["O", 0.7329, 0.0492, 0.733], ["Al", 0.1419, 0.0824, 0.7444], ["O", 0.5862, 0.5466, 0.75], ["O", 0.3679, 0.9205, 0.8644], ["N", 0.4787, 0.0219, 0.7679], ["O", 0.7762, 0.7586, 0.7961], ["O", 0.6625, 0.4727, 0.9162], ["O", 0.948, 0.2026, 0.8599], ["Mg", 0.6277, 0.8182, 0.738], ["Al", 0.1675, 0.1655, 0.9406], ["Mg", 0.0382, 0.8398, 0.9417], ["O", 0.6552, 0.288, 0.7437], ["O", 0.0933, 0.7919, 0.859], ["N", 0.0152, 0.0059, 0.9613], ["O", 0.1632, 0.3479, 0.6496], ["Al", 0.3445, 0.1761, 0.8912], ["O", 0.0664, 0.9117, 0.7631], ["Al", 0.4934, 0.7861, 0.9342], ["O", 0.0041, 0.0095, 0.6503], ["Mg", 0.831, 0.8441, 0.6714], ["Mg", 0.501, 0.3463, 0.7322], ["N", 0.5169, 0.318, 0.8051], ["Mg", 0.2965, 0.99, 0.6781], ["Al", 0.4159, 0.1473, 0.7822], ["O", 0.7363, 0.6198, 0.8594], ["O", 0.5073, 0.6539, 0.91], ["O", 0.3276, 0.6751, 0.649], ["N", 0.1987, 0.8304, 0.9634], ["Al", 0.8473, 0.9926, 0.9449], ["O", 0.6644, 0.3299, 0.9639], ["O", 0.7003, 0.0586, 0.9045], ["Al", 0.686, 0.1715, 0.9351], ["O", 0.8583, 0.4736, 0.8629], ["O", 0.5181, 0.021, 0.9633], ["Al", 0.2593, 0.8642, 0.8325], ["O", 0.8024, 0.1799, 0.6505], ["Mg", 0.0921, 0.8006, 0.7293], ["Al", 0.1895, 0.6689, 0.9403], ["N", 0.2773, 0.7317, 0.8095], ["Mg", 0.8414, 0.4991, 0.9413], ["N", 0.3554, 0.8237, 0.9189], ["O", 0.9046, 0.3436, 0.7123], ["N", 0.3108, 0.1592, 0.6515], ["O", 0.8358, 0.6832, 0.6488], ["Al", 0.3557, 0.9849, 0.94], ["O", 0.0128, 0.1941, 0.6914]]}, "definitions": "The barrier for holes is the channel's valence edge less the insulator's, and that for electrons is the insulator's conduction edge less the channel's. By our own rule, the glass's valence edge passes over one filled level for every 20 anions, which in oxides usually puts it 0.2 to 0.7 eV under the highest, and with nitrogen can put it further. Its conduction edge passes over up to as many empty levels that are spread over fewer than ten atoms.", "run_times": ["r²SCAN and HSE06 on the channel's crystal (8 atoms): 8 s on 16 vCPUs (Intel Xeon).", "melt, quench and vibrations of the glass with PET-MAD, 6 runs (131 atoms): 2,327 to 3,266 s each on 4 vCPUs (AMD EPYC).", "r²SCAN relaxation of the glass in the DFT code, 6 runs (131 atoms): 96 to 586 s each on 16 vCPUs (AMD EPYC, Intel Xeon).", "levels of the glass in the DFT code, once with HSE06 and twice with dielectric-dependent PBE0, 6 runs (131 atoms): 287 to 531 s each on 16 vCPUs (AMD EPYC, Intel Xeon).", "melt and quench of the insulator on the channel with PET-MAD, 10 runs (299 atoms): 925 to 2,479 s each on 16 vCPUs (AMD EPYC, Intel Xeon).", "r²SCAN relaxation of the stack in the DFT code, 10 runs (395 atoms): 155 to 489 s each on 16 vCPUs (AMD EPYC, Intel Xeon)."]}